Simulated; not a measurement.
{"formula": "Cs2CoCl4", "space_group": "Pnma", "property": "orbital make-up of the electronic states", "method": {"name": "r²SCAN+U+rVV10 (U = 2.3 eV on Co), with Löwdin's projections of the states", "program": "our DFT code", "known_error": "In our tests on eleven compounds of Cr to Ni, VASP's U, which acts on other orbitals than our DFT code's, gave the d states 1 to 9 points more of the valence edge, in one made the lowest empty state another band's, and moved the d states' centre up by up to 0.4 eV and the anion's p down by up to 0.6 in the five where those were compared, while another choice of orbitals often changes a share by 10 to 60% of itself."}, "notes": ["Our DFT code projects the states on free atoms' orbitals, made orthogonal by Löwdin's method, and our own script averages over energy, so counts and shares are approximate.", "A shell's centre is the mean energy of the middle 80% of its filled states, over all its element's atoms, and its marks are the means around their 10% and 90% points. Its count includes its share of the bonds, so a formally empty shell has one too.", "Energies are from the valence-band top, and states are counted down to −12 eV, or −17 for Cs 5p and Cl 3p. A shell may have gaps between its marks, so its centre is a mean and needn't be a level. Weight in a distant band can pull a mark far out, and the centre too.", "The U lowers the filled states of the shell that it acts on and raises the empty ones, so these figures depend on its size.", "The shares of the highest filled and the lowest empty state are means over any states that are degenerate with them. Those within 0.3 eV can differ, since a flatter band nearby can outweigh that state.", "The rest of the states lies in shells that aren't named, such as most elements' outer s, or in no orbital, as between the atoms. Most metals' empty p shells aren't projected on, so their neighbours' counts and shares take in part of that weight.", "The empty d shell of Cs isn't projected on, so the other atoms' shares take in part of that weight.", "These states are calculated without spin–orbit coupling, which would split Cs 5p.", "The remaining notes are on the crystal's structure and ground state.", "In our tests on five chlorides and bromides, the gap in r²SCAN with a U was up to 1.5 eV too narrow.", "r²SCAN+U+rVV10 can choose the wrong magnetic order, or give one to a crystal that really has none."], "caution": "The crystal's structure or ground state is in some doubt; see the notes after the results.", "structure": {"cell": {"a": 9.738, "b": 7.272, "c": 12.699}, "sites": [["Cs", "4c", 0.0234, 0.25, 0.17], ["Cs", "4c", 0.3603, 0.25, 0.8987], ["Co", "4c", 0.2635, 0.25, 0.5784], ["Cl", "4c", 0.1869, 0.25, 0.4098], ["Cl", "4c", 0.4949, 0.25, 0.6042], ["Cl", "8d", 0.172, -0.0035, 0.6535]], "relaxed_in": "r²SCAN+U+rVV10 (U = 2.3 eV on Co)", "starting_structure": "a calculated one from the Materials Project"}, "values": {"filled_shells": {"Cs 5p": {"electrons_per_atom": 6.0, "centre_eV": -6.43, "lower_mark_eV": -6.6, "upper_mark_eV": -6.0}, "Co 3d": {"electrons_per_atom": 7.2, "centre_eV": -2.68, "lower_mark_eV": -4.4, "upper_mark_eV": -0.2}, "Cl 3p": {"electrons_per_atom": 5.7, "centre_eV": -1.58, "lower_mark_eV": -3.2, "upper_mark_eV": -0.5}}, "shares_within_0.3_eV_of_the_valence_band_top_percent": {"Cl 3p": 50, "Co 3d": 49, "the rest": 1}, "shares_within_0.3_eV_of_the_conduction_band_bottom_percent": {"Co 3d": 83, "Cl 3p": 10, "the rest": 6}, "shares_of_the_highest_filled_state_percent": {"Cl 3p": 51, "Co 3d": 48, "the rest": 1}, "shares_of_the_lowest_empty_state_percent": {"Co 3d": 83, "Cl 3p": 9, "the rest": 7}}, "ground_state": {"method": "r²SCAN+U+rVV10", "program": "our DFT code", "energy_above_hull_meV_per_atom": 0, "magnetic_order": "antiferromagnetic", "kind_of_order_is_decided_in_this_method": false}, "notes_on_the_results": {"notes": ["The highest energy at which Cs 5p holds most of the states is −6.19 eV, and the next band begins 1.75 eV above that.", "The remaining notes are on the crystal's structure and ground state.", "The magnetic order is undecided, since the lowest states are too close to rank with confidence.", "The gap depends on the order: in r²SCAN+U+rVV10 and on the same k-points, another state, with a net moment of 1.5 μB per formula unit, has a gap that is 0.06 eV narrower.", "The electrons with a U may settle in several states, and this is the lowest that a search found in this cell."]}, "run_times": {"this_property": ["Our DFT code, r²SCAN+U+rVV10 single point with density of states (28 atoms, 36 k-points, 240-point k-mesh for the density of states, spin-polarised): 9.0 min on 16 vCPUs (AMD EPYC)."]}}